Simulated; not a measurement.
{"property": "XPS core-level shifts at a defect", "host": "crystalline InGaZnO₄, with Ga and Zn ordered in rows", "formula": "InGaZnO4", "space_group": "P2/m", "defect": "In on a site of Ga", "symbol": "In_Ga(0)", "charge": 0, "series": ["Core-level shifts of the host's atoms around native defects in crystalline InGaZnO₄, with Ga and Zn ordered in rows"], "method": "Every value is calculated by DFT, and not measured, in the plane-wave PAW program VASP 6.6.1. The cell has 168 sites, on a lattice from r²SCAN in our DFT code, with one mean-value k-point, a cutoff of 410 eV, a finer grid for the density than usual and the PAW files Ga_d_GW, In_d, O and Zn. The start is the lowest state of this charge in an earlier search of many sites, shapes and spins, in r²SCAN and HSE06. Its relaxation is in the meta-GGA r²SCAN, as a closed shell. That state's bonds, charges and core levels are used to choose at most three atoms, within 5.5 Å of the defect. On that structure, r²SCAN, the screened hybrid HSE06 and the GGA PBEsol give each one's binding energy as the difference of two total energies (ΔSCF), without and with a whole core hole. Its electron leaves the cell, the valence electrons relax, and the atoms and the other core electrons are held. The hole has no spin, and there is no spin–orbit coupling. Such an energy holds a constant of the PAW file, so only its shift is given, from a reference in the same supercell. Our own code aligns each cell with the perfect one by its far atoms' core levels, and takes out the potential of a charged defect's images, as Kumagai and Oba's point charges (Phys. Rev. B 89, 195205) in the crystal's calculated static permittivity. Bader charges are from critic2, with the smooth valence density summed in the whole density's basins, so they can differ from all-electron ones. The warm-ups start from neutral atoms' density, which in a charged cell draws a harmless warning from VASP's mixer (BRMIX).", "definitions": "A positive shift is to a higher binding energy. It's that between two peaks of one sample, with one Fermi level, in the limit of few defects. A defect that moves the Fermi level also moves all the peaks together, which isn't counted. A charged defect's own potential is counted, with no screening by free carriers or by a nearby defect of the other sign. The initial-state part is from the Kohn–Sham core level in the ground state, and the screening part is the rest, which is negative where the electrons screen the hole better than at the reference. The final state is the one that an SCF with a closed shell reached, and there are no satellites, widths or intensities. Few atoms lie beside a dilute defect, so a shift doesn't show that its peak could be seen. A small v is a vacancy.", "lab_check": "This method missed its lab check, whose mark was a mean miss of 25%. On 36 shifts of a host's atom with one or two known bonds changed, r²SCAN's mean miss was 0.63 eV, or 56% of the measured shifts' mean size (59% in HSE06 and 52% in PBEsol). Of the 34 that were measured at 0.3 eV or more, it gave 33 the right sign and 1 almost no shift, but it gave the smaller shift of Si–H in silicon the wrong sign. All are lines of O, C, Si, Ge or As, so no metal's line was checked, and none was measured at a lone defect in a bulk crystal. They are of the same bond at a surface, at an interface or in a film, where its strain, screening and charge differ. Our shift was too large in 13 of the 14 where our defect was charged (mostly O–H), and too small in 15 of the 22 where it was neutral. On 6 shifts between two forms of a guest, mostly in heavily doped or implanted samples, r²SCAN's mean miss was 2.55 eV (89%), with every sign right. Most of that miss is from two shifts in SiO₂ between forms of opposite charge, which it made about 2.5 times too large.", "known_error": "In our tests in r²SCAN, a cell about twice as large moved 35 shifts at 16 charged defects by a mean 0.02 eV (1.5% of their mean size) and at most 0.08, and 12 shifts at 6 neutral ones by a mean 0.04 eV (6%) and at most 0.15, at a deep defect in silicon. A cutoff of 600 eV with harder PAW files for the light elements moved 20 shifts by a mean 0.01 eV (0.7%). Like atoms' core levels in the perfect cells differ by up to 0.04 eV, and mostly by under 0.01, so a shift of under 0.1 eV means little. Searching 47 defects again, with three times the random moves, found a state that was over 0.1 eV lower at 5 of their 154 stable charges (3%), all in oxides.", "lines": [{"line": "In 3d", "atom": "In1", "which": "part of the defect itself, on no site of In's own or sharing one", "neighbours_in_r²SCAN": "5 O at 2.07 to 2.22 Å", "Bader_charge_in_r²SCAN_e": 1.89, "against": "the mean line of In's sites in the perfect crystal", "shift_eV": {"r²SCAN": 0.1, "HSE06": 0.13, "PBEsol": 0.15}, "agreement_between_methods": "The three methods don't settle the sign, as at least one is within 0.1 eV of zero. They span 0.05 eV, or 39% of their mean size.", "parts_in_r²SCAN_eV": {"initial_state": 0.11, "screening": -0.01}, "alignment_and_images_included_in_r²SCAN_eV": 0.06, "reference_sites_in_r²SCAN": [{"share": 0.5, "neighbours": "6 O at 2.17 to 2.23 Å", "Bader_charge_e": 1.94, "shift_from_the_mean_eV": -0.03}, {"share": 0.5, "neighbours": "6 O at 2.15 to 2.21 Å", "Bader_charge_e": 1.94, "shift_from_the_mean_eV": 0.03}]}, {"line": "O 1s", "atom": "O5", "which": "the O whose bonds the defect changes most, or one of several such, which is on or near a site of its own, 2.1 Å from the nearest part of the defect", "neighbours_in_r²SCAN": "4 In at 2.08 to 2.22 Å", "Bader_charge_in_r²SCAN_e": -1.29, "against": "the line of O on the same kind of site in the perfect crystal", "shift_eV": {"r²SCAN": 0.07, "HSE06": 0.08, "PBEsol": 0.06}, "shift_from_the_mean_line_of_all_its_sites_eV": {"r²SCAN": -0.03, "HSE06": -0.02, "PBEsol": -0.06}, "agreement_between_methods": "The three methods agree that it's within 0.1 eV of zero. They span 0.02 eV.", "parts_in_r²SCAN_eV": {"initial_state": 0.11, "screening": -0.04}, "alignment_and_images_included_in_r²SCAN_eV": 0.06, "reference_sites_in_r²SCAN": [{"share": 0.25, "neighbours": "2 Ga at 1.88 to 2.15 Å and 2 Zn at 1.97 to 1.98 Å", "Bader_charge_e": -1.3, "shift_from_the_mean_eV": 0.07}, {"share": 0.25, "neighbours": "2 Ga at 1.89 to 1.90 Å and 2 Zn at 1.99 to 2.34 Å", "Bader_charge_e": -1.3, "shift_from_the_mean_eV": 0.27}, {"share": 0.25, "neighbours": "1 Zn at 1.98 Å and 3 In at 2.15 to 2.17 Å", "Bader_charge_e": -1.28, "shift_from_the_mean_eV": -0.24}, {"is_this_atom's": true, "share": 0.25, "neighbours": "1 Ga at 1.94 Å and 3 In at 2.21 to 2.23 Å", "Bader_charge_e": -1.3, "shift_from_the_mean_eV": -0.1}]}], "structure_in_r²SCAN": {"shape": "One In lies on a 5-fold site of Ga, with 5 O at 2.07 to 2.22 Å.", "largest_force_eV_per_Å": 0.03, "triplet_above_the_closed_shell_at_this_structure_and_k_point_eV": 2.59, "nearest_and_most_shifted_atoms": {"columns": "atom, x, y and z (Å from the defect's middle), Bader charge (e), and initial-state shift (eV; Ga 2p, In 3d, O 1s and Zn 2p) from its own site in the perfect crystal, or for one of the defect's own atoms from its reference", "rows": ["In1 0.000 0.000 0.000 +1.89 +0.11", "O2 1.765 1.016 -0.371 -1.29 -0.03", "O3 -1.764 1.061 -0.258 -1.29 -0.06", "O4 0.036 -2.058 -0.263 -1.29 -0.05", "O5 -0.003 0.000 2.080 -1.29 +0.11", "O6 0.042 0.024 -2.216 -1.30 +0.09", "Ga7 1.671 0.965 -2.456 +1.93 -0.03", "Zn8 -1.701 0.965 -2.533 +1.33 +0.00", "Zn9 -0.017 -1.958 -2.532 +1.33 +0.00", "Ga10 1.682 -2.903 0.009 +1.92 -0.05", "Ga11 -1.671 2.909 0.014 +1.92 -0.05", "Zn12 1.688 2.909 0.106 +1.32 -0.01", "Zn13 3.364 0.003 0.113 +1.32 -0.01", "Zn14 -3.369 -0.017 0.094 +1.32 -0.02", "Zn15 -1.699 -2.911 0.086 +1.33 -0.03", "In16 0.001 -1.917 3.136 +1.94 +0.00", "O17 -1.625 2.911 -2.177 -1.30 -0.11", "O18 1.708 -2.863 -2.181 -1.30 -0.10", "O19 1.596 2.858 -2.287 -1.30 -0.10", "O20 3.273 -0.046 -2.293 -1.30 -0.12", "O21 -3.400 -0.062 -2.296 -1.30 -0.09"]}, "primitive_cell_Å": ["6.6346 0.0248 0.0275", "-1.6479 2.8543 0.0000", "1.6985 0.9806 8.6074"], "supercell_matrix": [[-2, -3, 1], [0, 3, -1], [-1, -3, -1]], "nearest_image_Å": 13.2}, "run_times": ["r²SCAN relaxation in VASP, with core levels and a triplet's single point (168 atoms): 2,351 s on 16 vCPUs (AMD EPYC).", "r²SCAN relaxation of the perfect cell in VASP, with core levels (168 atoms): 1,183 s on 16 vCPUs (AMD EPYC).", "r²SCAN single point in VASP, and its Bader charges in critic2, 2 runs (168 atoms): 760 to 1,414 s each on 16 vCPUs (AMD EPYC, Intel Xeon).", "r²SCAN single points without a core hole and with each, in VASP, from a semilocal warm-up, 3 runs (168 atoms): 2,516 to 4,303 s each on 16 vCPUs (AMD EPYC, Intel Xeon).", "HSE06 single point without a core hole, in VASP, from a semilocal warm-up, 2 runs (168 atoms): 3,777 to 3,844 s each on 16 vCPUs (AMD EPYC).", "HSE06 single point with a core hole, in VASP, from a semilocal warm-up, 8 runs (168 atoms): 2,119 to 3,736 s each on 16 vCPUs (AMD EPYC, Intel Xeon).", "PBEsol single points without a core hole and with each, in VASP, from a semilocal warm-up, 3 runs (168 atoms): 609 to 3,202 s each on 16 vCPUs (AMD EPYC).", "PBEsol single point without a core hole, in VASP, from a semilocal warm-up (168 atoms): 293 s on 16 vCPUs (AMD EPYC)."]}